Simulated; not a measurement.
{"formula": "ScSi2", "space_group": "I4_1/amd", "property": "electric field gradients and quadrupole couplings", "method": {"name": "r²SCAN", "program": "dft", "known_error": "In our tests on 74 crystals, 83 quadrupole couplings of various elements lay typically 10% from the measured ones, and within 25% four times in five, though small ones can be far off."}, "notes": ["The gradients are for atoms at rest. Vzz is the tensor's principal value of largest size. A coupling is the size of eQVzz/h, for the isotope's tabulated quadrupole moment Q (Stone, IAEA, INDC(NDS)-0833, 2021). A site's number counts its element's sites in the structure's order."], "caution": "Some of these results are doubtful; see the notes after them.", "values": {"sites": {"Sc": {"Vzz_1e21_V_per_m2": -0.38, "asymmetry": 0.37, "Vzz_axis": "at right angles to c", "isotope": "45Sc", "quadrupole_coupling_size_MHz": 2.01, "highest_NQR_line_MHz": 0.425}, "Si1": {"Vzz_1e21_V_per_m2": -3.71, "asymmetry": 0.0}, "Si2": {"Vzz_1e21_V_per_m2": -4.1, "asymmetry": 0.0}, "Si3": {"Vzz_1e21_V_per_m2": 3.05, "asymmetry": 0.68}}}, "structure": {"origin_choice": 2, "cell": {"a": 3.695, "c": 29.663}, "sites": [["Sc", "8e", 0, 0.25, 0.0519], ["Si", "4a", 0, 0.75, 0.125], ["Si", "4b", 0, 0.25, 0.375], ["Si", "8e", 0, 0.25, 0.2253]], "relaxed_in": "r²SCAN", "starting_structure": "a calculated one from the Alexandria database"}, "ground_state": {"method": "r²SCAN", "program": "dft", "energy_above_hull_meV_per_atom": 76, "magnetic_order": "none"}, "notes_on_the_results": {"notes": ["At Sc, a coarser mesh of k-points changes the gradient by 6%.", "At Si1, Si2 and Si3, a coarser mesh of k-points may change the gradient by up to a quarter, or by 0.04 × 10²¹ V/m² where it is small."]}, "run_times": {"this_property": ["r²SCAN single point with electric field gradients (12 atoms, 1,152 k-points): 6 s on 16 vCPUs (AMD EPYC).", "r²SCAN single point with electric field gradients (12 atoms, 484 k-points): 9 s on 4 vCPUs (AMD EPYC).", "Together these used 2.2 vCPU-minutes."]}}